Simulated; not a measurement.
{"film": "amorphous In–Ga–Zn oxide (In:Ga:Zn = 1:3:6)", "defect": "one H in an oxygen vacancy", "method": "Plane-wave PAW DFT in VASP 6.6.1, with the potentials In_d, Ga_d_GW, Zn, O and H, at 450 eV, in a periodic amorphous cell of about 72 metal atoms, made self-consistent at the one k-point (¼, ¼, ¼). Each run begins with a rough one in PBEsol, which in a charged cell gives a BRMIX warning, as it starts from neutral atoms. Every run is a single point at a structure that r²SCAN relaxed in our DFT code, in a cell that a learned potential had quenched. A defect's structure is a minimum from a search about one site. It needn't be the lowest there, nor its charge the stable one. The cell has one defect for about 100 O, and a uniform background cancels any charge. Its O are matched to the perfect film's by the least movement, which also names any vacant site, and a distance from the defect is from the nearest of that site and its H. r²SCAN and LAK are meta-GGAs, and HSE06 is a screened hybrid. A quadrupole coupling, as NMR sees it, is C_Q = eQV_zz/h, where V_zz is the largest principal value in size of the electric field gradient at the nucleus, with the atoms at rest and no spin. η is that tensor's asymmetry, from 0 to 1, and near 1 the sign of C_Q means little. Q is 2.85783 for ²H, −25.58 for ¹⁷O, 772 for ¹¹⁵In, 107 for ⁷¹Ga and 122 for ⁶⁷Zn, in mb (Pyykkö, Mol. Phys. 116, 1328, 2018), the last good to 8%. The cores are frozen, so their polarisation is left out. The atoms described are any H, any hydroxyl's O, the nearest metal to any H on metal and, where electrons are trapped, the nearby metal or pair of metals whose spheres gain most s electrons in r²SCAN. Beside an H, those must also match the metals that hold the electrons in our DFT code. If that leaves no O or no metal, the most changed one is added, which is that within 4 Å whose 1s level the defect moves most, up or down. In, Ga and Zn count as bonded to O within 2.65, 2.35 and 2.5 Å, and to H within 2.45, 2.2 and 2.25, and H to O within 1.3.", "film's_making": "The film is modelled by 8 cubic, periodic and stoichiometric cells of 154 atoms, with no surface and no hydrogen of their own. A learned potential cooled each from a melt, at 10 K/ps from 1,900 to 700 K, at no pressure. r²SCAN relaxed the cells to zero pressure, though a cube keeps a shear stress of about 1 GPa, and aged them: it put a vacancy (neutral, and +2) or a proton at each O, or a hydride beside each metal atom, relaxed, undid that and relaxed again, and kept any form that was over 0.04 eV lower with no O–O or metal–metal bond. A wider search can still find lower ones. A sputtered or ALD film isn't made so, and its structure may differ.", "known_errors": "Against PySCF's r²SCAN with all electrons in 11 small molecules, the gradients at In, Ga and Zn were on average 10 to 12% too small with the usual potentials, and 2 to 4% with semicore ones, which free the next s and p shells. With either they were about 4% too small at O, and 3% too large at H. In four cells of amorphous InGaZnO₄, semicore potentials raised In's by 10%, Ga's by 9% and Zn's by 4%. No value here is corrected for that. In five defects' cells with the usual potentials, a cutoff of 600 eV or four k-points moved an element's in r²SCAN by under 1% on average. No larger cell was tried, and no second code has repeated a film.", "lab_check": "Against seven measured couplings of Zn, Ga and O in crystalline oxides and hydroxides, r²SCAN's median miss was 20%, which misses our bar of 15%, LAK's 20% and HSE06's 18%. r²SCAN's were 20 to 26% too small at three Ga, 43% at the one Zn, and up to 17% too large at three O. With semicore potentials, which we tried afterwards, its median miss was 18%. We found none at In or H, or in a film.", "series": "Quadrupole couplings: single H atoms in oxygen vacancies in amorphous In–Ga–Zn oxide (In:Ga:Zn = 1:3:6)", "cell": {"name": "cell 2, site 80", "atoms_with_no_defect": "In7 Ga21 Zn42 O84", "side_Å": 12.38, "film's_density_g/cm³": 5.44}, "charge": "+1", "hydrogen_is": "H on metal", "metals_about_the_vacant_site_in_the_perfect_film": "InGaZn2", "atoms_within_4_Å_of_the_defect_or_described_below,_by_their_numbers_in_this_cell,_xyz_in_Å": "the vacant site: -0.31 0.20 0.08; H 153: 0.00 0.00 0.00; Ga 7: 1.40 0.03 0.96; Zn 37: -0.36 -1.55 -0.79; Zn 56: -0.27 1.93 -1.54; O 113: 0.77 -1.15 2.24; O 136: -2.26 -1.44 -0.96; O 134: 2.74 -0.24 -0.29; O 77: -1.89 1.17 -2.03; In 2: -3.08 0.43 -0.50; O 101: 0.81 -1.75 -2.29; O 88: 0.03 3.22 -0.16; O 119: 1.95 1.54 1.81; O 86: 1.36 1.49 -2.45; O 70: -3.12 1.90 0.99; O 104: -0.87 -3.36 0.06; Zn 62: -1.45 3.43 1.08; Ga 25: -0.75 -1.11 3.37; Zn 29: 2.96 1.49 -1.32; Zn 40: 0.56 -3.19 1.62; O 83: 2.25 -2.95 0.43; Zn 45: -2.53 1.46 2.84; Zn 66: 1.85 3.21 0.78; Zn 35: 1.25 -0.08 -3.60; O 149: -2.40 -0.40 3.21; In 3: 2.90 -2.04 -1.51", "nuclei": [{"nucleus": "²H of atom 153", "is": "an H on metal", "neighbours_(and_how_many_O_each_metal_has)": "Ga at 1.70 Å (3 O), Zn at 1.78 Å (3 O); nearest O at 2.63 and 2.76 Å", "C_Q_MHz": {"r²SCAN": 0.049, "LAK": 0.051, "HSE06": 0.051}, "η": {"r²SCAN": 0.58, "LAK": 0.57, "HSE06": 0.59}}, {"nucleus": "¹⁷O of atom 77", "is": "the most changed O within 4 Å", "neighbours_(and_how_many_O_each_metal_has)": "Zn at 1.85 Å (3 O), Zn at 1.97 Å (5 O), In at 2.08 Å (4 O)", "from_the_defect_Å": 2.81, "in_the_perfect_film": "Zn at 1.92 Å (4 O), Zn at 1.94 Å (5 O), In at 2.08 Å (5 O)", "moved_from_there_Å": 0.13, "in_the_perfect_film_in_r²SCAN": {"C_Q_MHz": 5.31, "η": 0.44}, "C_Q_MHz": {"r²SCAN": 5.84, "LAK": 5.43, "HSE06": 6.05}, "η": {"r²SCAN": 0.27, "LAK": 0.27, "HSE06": 0.3}}, {"nucleus": "⁷¹Ga of atom 7", "is": "the nearest metal to an H on metal", "neighbours": "O at 1.82, 1.84 and 1.85 Å; H at 1.70 Å; nearest metal Zn at 2.95 Å", "from_the_defect_Å": 1.7, "in_the_perfect_film": "O at 1.83, 1.85, 1.87 and 1.87 Å; nearest metal Zn at 2.97 Å", "moved_from_there_Å": 0.16, "in_the_perfect_film_in_r²SCAN": {"C_Q_MHz": 14.6, "η": 0.81}, "C_Q_MHz": {"r²SCAN": 25.3, "LAK": 25.3, "HSE06": 26.3}, "η": {"r²SCAN": 0.16, "LAK": 0.16, "HSE06": 0.16}}], "other_atoms_within_4_Å": {"columns": "the atom (and its neighbours), its distance from the defect in Å, C_Q in MHz in the perfect film in r²SCAN, the same here in r²SCAN, LAK and HSE06, and η here in r²SCAN", "rows": ["Zn 37 (3 O and 1 H, was 4 O) 1.78 24.0 -24.1 -24.3 -24.8 0.45", "Zn 56 (3 O, was 4 O) 2.37 16.8 53.2 54.3 53.9 0.25", "O 113 (Ga2Zn2) 2.63 -2.50 -3.09 -2.91 -3.27 0.63", "O 136 (InGaZn2) 2.76 -2.54 -2.36 -2.28 -2.49 0.42", "O 134 (InGaZn) 2.76 4.16 4.35 4.13 4.53 0.49", "In 2 (4 O, was 5 O) 2.84 243 285 280 301 0.26", "O 101 (InGaZn2) 2.99 -2.07 -2.13 -2.03 -2.20 0.75", "O 88 (Zn4) 3.05 0.72 -0.68 -0.64 -0.69 0.83", "O 119 (InGaZn) 3.08 4.06 4.41 4.09 4.61 0.62", "O 86 (Zn4) 3.17 1.37 1.50 1.44 1.54 0.49", "O 70 (InZn3) 3.40 3.30 3.71 3.48 3.88 0.77", "O 104 (GaZn3) 3.47 3.43 3.24 3.12 3.31 0.81", "Zn 62 (5 O) 3.56 -14.8 -13.8 -14.0 -14.2 0.64", "Ga 25 (4 O) 3.57 22.7 22.9 22.8 23.8 0.58", "Zn 29 (4 O) 3.57 17.0 17.8 18.1 18.1 0.27", "Zn 40 (5 O) 3.62 15.0 17.1 17.4 17.3 0.18", "O 83 (InZn3) 3.73 -2.63 -2.59 -2.50 -2.65 0.45", "Zn 45 (4 O) 3.76 18.1 18.0 18.2 18.4 0.69", "Zn 66 (4 O) 3.77 -14.7 -15.6 -15.9 -16.2 0.71", "Zn 35 (5 O) 3.81 -8.7 -8.1 8.3 8.4 0.98", "O 149 (GaZn2) 3.81 5.57 5.53 5.12 5.75 0.29", "In 3 (6 O) 3.85 169 -175 -173 185 0.98"]}, "run_times": ["r²SCAN ground state, with core levels and field gradients, in VASP, 2 runs (154 atoms): 357 to 605 s each on 16 vCPUs (AMD EPYC, Intel Xeon).", "LAK ground state, with core levels and field gradients, in VASP (154 atoms): 698 s on 16 vCPUs (AMD EPYC).", "HSE06 ground state, with core levels and field gradients, in VASP (154 atoms): 2,826 s on 16 vCPUs (Intel Xeon)."]}